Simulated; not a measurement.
{"material": "PbHf₀.₅Ti₀.₅O₃/K₀.₅Na₀.₅TaO₃ on DyScO₃(001)", "family": "junctions of perovskite oxides", "design": {"substrate": "DyScO3", "face": "001", "first": "PbHf0.5Ti0.5O3", "second": "K0.5Na0.5TaO3"}, "junction": "PbHf₀.₅Ti₀.₅O₃/K₀.₅Na₀.₅TaO₃ on DyScO₃(001)", "structure": "perovskite", "substrate": "DyScO₃", "face": "(001)", "method": {"program": "dft", "version": "0.2.0 for most permittivities and relaxations of superlattices", "settings": "PAW at 520 eV. Each layer is relaxed in r²SCAN as a strained bulk crystal. Its band edges are those of a dielectric-dependent hybrid, which is PBE0 with its share of exact exchange set once to the inverse of the layer's electronic permittivity in r²SCAN. r²SCAN adds the shifts from a finer k-mesh and from spin–orbit coupling. The potentials at the atoms of an r²SCAN superlattice line up the two layers, whose middles are held while the interfaces relax, and the barriers are the mean of its two interfaces'."}, "check_against_measurements": {"summary": "The barrier for holes was compared with five measured junctions (Schafranek et al., 2011; Treske et al., 2015; Baniecki et al., 2017; Kim et al., 2019; Hoffmann et al., 2026), which are too few for a verdict. Two of the five are photoemission values that their authors think 0.3 and 0.4 eV too small, and two more junctions were left out since laboratories disagree. Its mean error was 0.58 eV in a value, more than the measured values' mean size of 0.34 eV, and 0.43 eV in a change between two junctions, which beats predicting no change (0.73 eV) only through one of the five. Two barriers calculated as 1.1 eV were measured as 0.16 and 0.30 eV, and one calculated as −0.54 eV as 0.15 eV. HSE06, which hadn't been chosen beforehand, did better on the same five, with 0.37 eV in a value and 0.16 eV in a change. The barrier for electrons did worse than predicting no change, with a mean error of 1.2 eV on six junctions, whose values were derived from valence offsets and gaps, or from tunnelling fits that their authors call underestimates (Kim et al., 2017 and 2019; Cho et al., 2021). Alloys and the gaps are unchecked.", "properties": {"barrier for holes": {"bar": "missed, with too few cases, an error in a change of 0.43 eV, against a bar of 0.35 and 0.73 for predicting no change, and an error in a value of 0.58 eV, against a bar of 0.17", "least_change_taken_as_resolved": "0.75 eV"}}, "failed": {"barrier for electrons": "an error in a change of 0.83 eV, against a bar of 0.13 and 0.27 for predicting no change"}}, "warnings": "An alloy is one small ordered cell, the interfaces are undoped, and the atoms don't vibrate. Whether a layer could be grown, or would relax its strain, separate or take another structure, is untested. Each bulk layer keeps a centre of inversion, so a ferroelectric is calculated unpolarised. The superlattice's free planes can polarise. In five junctions with a titanate, barring their moves in the plane changed the r²SCAN line-up by up to 0.05 eV. Relaxed in the DFT code's r²SCAN, eleven alloys' lattice constants lay from 0.1% below to 0.8% above the interpolated ones, so an alloy's strains can be out by that much. Two B cations in equal amounts are in rock-salt order, whose gap may be far from a random alloy's. The layers share an AO plane at one interface and a BO₂ plane at the other, and the barriers are the mean of the two. Those planes leave no charge even where the cations' valences differ, so any electron gas is left out.", "definitions": "The barrier for electrons is the second layer's conduction edge less the first's, and that for holes is the first's valence edge less the second's. Of the four methods, the last is the result, and the only one that the check against measurements speaks of. The substrate only sets the lattice in the plane. Strain is positive under tension, against a lattice that in an alloy is interpolated linearly between calculated ones.", "barriers_from_the_first_layer_into_the_second_eV": {"r²SCAN": {"electrons": -0.39, "holes": 0.676}, "HSE06": {"electrons": -0.514, "holes": 0.959}, "dielectric-dependent hybrid": {"electrons": -0.34, "holes": 1.18}, "that hybrid with spin–orbit coupling": {"electrons": -0.381, "holes": 1.172}}, "calculated_alignment": "staggered (type II)", "layers": [{"material": "PbHf₀.₅Ti₀.₅O₃", "is_an_ordered_model_of_an_alloy": true, "strains_along_the_cell_vectors_in_the_plane_percent": [-2.14, -2.14], "principal_strains_in_the_plane_percent": [-2.14, -2.14], "strain_along_the_growth_percent": 2.23, "mean_bonds_A": {"Hf–O": 2.072, "Ti–O": 1.964}, "mean_B_O_B_angles_degrees": {"in the plane": 160.5, "across the plane": 174.4}, "electronic_permittivity_r2scan": 6.63, "share_of_exact_exchange": 0.151, "orbitals_of_the_edges_r2scan": {"valence": {"O 2p": 0.743, "Pb 6s": 0.249}, "conduction": {"O 2p": 0.018, "Hf 5d": 0.174, "Ti 3d": 0.783, "Pb 6p": 0.024}}, "gap_eV": {"r²SCAN": 2.449, "HSE06": 3.248, "dielectric-dependent hybrid": 3.248, "that hybrid with spin–orbit coupling": 3.155}, "structure_before_relaxing_A": {"symbols": ["O", "O", "O", "O", "O", "O", "O", "O", "O", "O", "O", "O", "Hf", "Ti", "Ti", "Hf", "Pb", "Pb", "Pb", "Pb"], "cell": [[5.567, 0.0, 0.0], [0.0, 5.567, 0.0], [0.0, 0.0, 8.151337]], "positions": [[1.252575, 1.530925, -0.20377], [4.036075, 1.252575, 0.20377], [1.530925, 4.314425, -0.20377], [4.314425, 4.036075, 0.20377], [0.278369, 0.0, 2.037834], [2.505131, 2.7835, 2.037834], [1.530925, 1.252575, 4.279438], [4.314425, 1.530925, 3.871899], [1.252575, 4.036075, 4.279438], [4.036075, 4.314425, 3.871899], [-0.278369, 0.0, 6.113503], [3.061869, 2.7835, 6.113503], [0.0, 0.0, 0.0], [2.7835, 2.7835, 0.0], [0.0, 0.0, 4.075669], [2.7835, 2.7835, 4.075669], [2.7835, 0.0, 2.037834], [0.0, 2.7835, 2.037834], [2.7835, 0.0, 6.113503], [0.0, 2.7835, 6.113503]]}, "structure_after_relaxing_A": {"symbols": ["O", "O", "O", "O", "O", "O", "O", "O", "O", "O", "O", "O", "Hf", "Ti", "Ti", "Hf", "Pb", "Pb", "Pb", "Pb"], "cell": [[5.567, 0.0, 0.0], [0.0, 5.567, 0.0], [-0.006405, -0.03714, 8.225664]], "positions": [[1.190556, 1.63335, 8.223298], [3.898417, 1.199093, 0.075433], [1.662179, 4.330767, 8.15023], [4.370039, 3.89651, 0.002366], [0.065313, -0.084487, 2.101415], [2.714984, 2.849417, 2.011417], [1.583337, 1.09444, 4.115198], [4.448881, 1.565837, 4.037398], [1.111714, 3.964023, 4.188265], [3.977258, 4.43542, 4.110466], [5.495282, 0.047347, 6.124249], [2.845611, 2.680443, 6.214247], [0.0, 0.0, -0.0], [2.7835, 2.7835, 0.0], [-0.003202, -0.01857, 4.112832], [2.780298, 2.76493, 4.112832], [2.764519, -0.034385, 2.060723], [0.015779, 2.799315, 2.052108], [2.796077, -0.002755, 6.16494], [-0.022184, 2.730545, 6.173555]]}}, {"material": "K₀.₅Na₀.₅TaO₃", "is_an_ordered_model_of_an_alloy": true, "strains_along_the_cell_vectors_in_the_plane_percent": [0.0, 0.0], "principal_strains_in_the_plane_percent": [0.0, 0.0], "strain_along_the_growth_percent": 1.03, "mean_bonds_A": {"Ta–O": 1.976}, "mean_B_O_B_angles_degrees": {"in the plane": 176.8, "across the plane": 177.8}, "electronic_permittivity_r2scan": 4.76, "share_of_exact_exchange": 0.21, "orbitals_of_the_edges_r2scan": {"valence": {"O 2p": 1.0}, "conduction": {"Ta 5d": 0.999}}, "gap_eV": {"r²SCAN": 2.736, "HSE06": 3.693, "dielectric-dependent hybrid": 4.089, "that hybrid with spin–orbit coupling": 3.946}, "structure_before_relaxing_A": {"symbols": ["O", "O", "O", "O", "O", "O", "O", "O", "O", "O", "O", "O", "Ta", "Ta", "Ta", "Ta", "K", "Na", "K", "Na"], "cell": [[5.567, 0.0, 0.0], [0.0, 5.567, 0.0], [0.0, 0.0, 7.873]], "positions": [[1.252575, 1.530925, -0.196823], [4.036075, 1.252575, 0.196823], [1.530925, 4.314425, -0.196823], [4.314425, 4.036075, 0.196823], [0.278353, 0.0, 1.96825], [2.505147, 2.7835, 1.96825], [1.252575, 1.530925, 4.133323], [4.036075, 1.252575, 3.739677], [1.530925, 4.314425, 4.133323], [4.314425, 4.036075, 3.739677], [-0.278353, 0.0, 5.90475], [3.061853, 2.7835, 5.90475], [0.0, 0.0, 0.0], [2.7835, 2.7835, 0.0], [0.0, 0.0, 3.9365], [2.7835, 2.7835, 3.9365], [2.7835, 0.0, 1.96825], [0.0, 2.7835, 1.96825], [2.7835, 0.0, 5.90475], [0.0, 2.7835, 5.90475]]}, "structure_after_relaxing_A": {"symbols": ["O", "O", "O", "O", "O", "O", "O", "O", "O", "O", "O", "O", "Ta", "Ta", "Ta", "Ta", "K", "Na", "K", "Na"], "cell": [[5.567, 0.0, 0.0], [0.0, 5.567, 0.0], [0.0, 0.0, 7.953786]], "positions": [[1.34385, 1.43965, 7.916644], [4.151273, 1.36775, -0.00194], [1.415727, 4.19925, 7.955727], [4.22315, 4.12735, 0.037143], [0.020175, 0.032599, 1.988447], [2.753797, 2.760869, 1.988447], [1.34385, 1.43965, 4.014036], [4.151273, 1.36775, 3.978834], [1.415727, 4.19925, 3.974953], [4.22315, 4.12735, 3.93975], [5.546825, -0.032599, 5.96534], [2.813203, 2.806131, 5.96534], [-0.0, 0.0, 0.0], [2.7835, 2.7835, 0.0], [-0.0, 0.0, 3.976893], [2.7835, 2.7835, 3.976893], [2.786238, -0.002711, 1.988447], [0.003369, 2.779999, 1.988447], [2.780762, 0.002711, 5.96534], [-0.003369, 2.787001, 5.96534]]}}], "superlattice": {"thicknesses_A": {"K₀.₅Na₀.₅TaO₃": 21.9, "PbHf₀.₅Ti₀.₅O₃": 26.7}, "atoms_held": [1, 3, 6, 8, 11, 14, 17, 20, 23, 26, 29, 31, 34, 36, 39, 42, 45, 48, 51, 53, 56, 59, 63, 66, 70, 73, 76, 79, 82, 85, 89, 92, 95, 98, 102, 105, 108, 111, 115, 118], "structure_before_relaxing_A": {"symbols": ["O", "O", "O", "O", "O", "O", "O", "O", "O", "O", "O", "O", "O", "O", "O", "O", "O", "O", "O", "O", "O", "O", "O", "O", "O", "O", "O", "O", "O", "O", "O", "O", "O", "Ta", "Ta", "Ta", "Ta", "Ta", "Ta", "Ta", "Ta", "Ta", "Ta", "Ta", "K", "K", "K", "Na", "Na", "Na", "K", "K", "Na", "Na", "Na", "O", "O", "O", "O", "O", "O", "O", "O", "O", "O", "O", "O", "O", "O", "O", "O", "O", "O", "O", "O", "O", "O", "O", "O", "O", "O", "O", "O", "O", "O", "O", "O", "O", "O", "O", "O", "O", "O", "O", "Hf", "Hf", "Hf", "Ti", "Ti", "Ti", "Ti", "Ti", "Ti", "Ti", "Hf", "Hf", "Hf", "Pb", "Pb", "Pb", "Pb", "Pb", "Pb", "Pb", "Pb", "Pb", "Pb", "Pb", "Pb", "Pb"], "cell": [[5.567, 0.0, 0.0], [0.0, 5.567, 0.0], [-0.020816, -0.120705, 48.60632]], "positions": [[1.323034, 1.318945, 48.569177], [1.34385, 1.43965, 7.916644], [1.34385, 1.43965, 15.87043], [4.151273, 1.36775, 7.951846], [4.151273, 1.36775, 15.905632], [1.415727, 4.19925, 0.001941], [1.415727, 4.19925, 7.955727], [1.415727, 4.19925, 15.909513], [4.22315, 4.12735, 7.990929], [4.22315, 4.12735, 15.944715], [0.020175, 0.032599, 1.988447], [0.020175, 0.032599, 9.942233], [0.020175, 0.032599, 17.896019], [2.753797, 2.760869, 1.988447], [2.753797, 2.760869, 9.942233], [2.753797, 2.760869, 17.896019], [1.34385, 1.43965, 4.014036], [1.34385, 1.43965, 11.967822], [1.34385, 1.43965, 19.921608], [4.151273, 1.36775, 3.978834], [4.151273, 1.36775, 11.93262], [4.151273, 1.36775, 19.886406], [1.415727, 4.19925, 3.974953], [1.415727, 4.19925, 11.928739], [1.415727, 4.19925, 19.882525], [4.22315, 4.12735, 3.93975], [4.22315, 4.12735, 11.893536], [4.22315, 4.12735, 19.847322], [5.546825, 5.534401, 5.96534], [5.546825, -0.032599, 13.919126], [2.813203, 2.806131, 5.96534], [2.813203, 2.806131, 13.919126], [2.813203, 2.806131, 21.872912], [0.0, 0.0, -0.0], [0.0, 0.0, 7.953786], [0.0, 0.0, 15.907572], [2.7835, 2.7835, 7.953786], [2.7835, 2.7835, 15.907572], [0.0, 0.0, 3.976893], [0.0, 0.0, 11.930679], [0.0, 0.0, 19.884465], [2.7835, 2.7835, 3.976893], [2.7835, 2.7835, 11.930679], [2.7835, 2.7835, 19.884465], [2.786238, -0.002711, 1.988447], [2.786238, -0.002711, 9.942233], [2.786238, -0.002711, 17.896019], [0.003369, 2.779999, 1.988447], [0.003369, 2.779999, 9.942233], [0.003369, 2.779999, 17.896019], [2.780762, 0.002711, 5.96534], [2.780762, 0.002711, 13.919126], [5.563631, 2.787001, 5.96534], [-0.003369, 2.787001, 13.919126], [-0.003369, 2.787001, 21.872912], [1.19536, 1.661205, 23.926962], [1.188955, 1.624065, 32.152626], [1.18255, 1.586925, 40.37829], [3.896816, 1.189808, 24.004761], [3.890411, 1.152668, 32.230425], [3.884006, 1.115528, 40.456089], [3.898417, 1.199093, 0.075433], [1.666983, 4.358622, 23.853894], [1.660578, 4.321482, 32.079558], [1.654173, 4.284342, 40.305222], [4.368438, 3.887225, 23.931694], [4.362033, 3.850085, 32.157358], [4.355628, 3.812945, 40.383022], [4.370039, 3.89651, 0.002366], [0.063712, 5.473228, 26.030743], [0.057307, 5.436088, 34.256407], [0.050902, 5.398948, 42.482071], [2.713383, 2.840132, 25.940745], [2.706978, 2.802992, 34.166409], [2.700573, 2.765852, 42.392073], [1.581736, 1.085155, 28.044526], [1.575331, 1.048015, 36.27019], [1.568926, 1.010875, 44.495854], [4.44728, 1.556552, 27.966726], [4.440875, 1.519412, 36.19239], [4.43447, 1.482272, 44.418054], [1.110113, 3.954738, 28.117593], [1.103708, 3.917598, 36.343257], [1.097303, 3.880458, 44.568921], [3.975657, 4.426135, 28.039794], [3.969252, 4.388995, 36.265458], [3.962847, 4.351855, 44.491122], [5.500086, 0.075202, 21.827913], [5.493681, 0.038062, 30.053577], [5.487276, 0.000922, 38.279241], [5.480871, -0.036218, 46.504905], [2.84401, 2.671158, 30.143575], [2.837605, 2.634018, 38.369239], [2.8312, 2.596878, 46.594903], [-0.001601, -0.009285, 23.929328], [-0.008006, -0.046425, 32.154992], [-0.014411, -0.083565, 40.380656], [2.781899, 2.774215, 23.929328], [2.775494, 2.737075, 32.154992], [2.769089, 2.699935, 40.380656], [2.7835, 2.7835, 0.0], [-0.004803, -0.027855, 28.04216], [-0.011208, -0.064995, 36.267824], [-0.017613, -0.102135, 44.493488], [2.778697, 2.755645, 28.04216], [2.772292, 2.718505, 36.267824], [2.765887, 2.681365, 44.493488], [2.762918, -0.04367, 25.990051], [2.756513, -0.08081, 34.215715], [2.750108, 5.44905, 42.441379], [0.014178, 2.79003, 25.981436], [0.007773, 2.75289, 34.2071], [0.001368, 2.71575, 42.432764], [2.800881, 0.0251, 21.868604], [2.794476, -0.01204, 30.094268], [2.788071, -0.04918, 38.319932], [2.781666, -0.08632, 46.545596], [5.543215, 2.72126, 30.102883], [5.53681, 2.68412, 38.328547], [5.530405, 2.64698, 46.554211]]}, "structure_after_relaxing_A": {"symbols": ["O", "O", "O", "O", "O", "O", "O", "O", "O", "O", "O", "O", "O", "O", "O", "O", "O", "O", "O", "O", "O", "O", "O", "O", "O", "O", "O", "O", "O", "O", "O", "O", "O", "Ta", "Ta", "Ta", "Ta", "Ta", "Ta", "Ta", "Ta", "Ta", "Ta", "Ta", "K", "K", "K", "Na", "Na", "Na", "K", "K", "Na", "Na", "Na", "O", "O", "O", "O", "O", "O", "O", "O", "O", "O", "O", "O", "O", "O", "O", "O", "O", "O", "O", "O", "O", "O", "O", "O", "O", "O", "O", "O", "O", "O", "O", "O", "O", "O", "O", "O", "O", "O", "O", "Hf", "Hf", "Hf", "Ti", "Ti", "Ti", "Ti", "Ti", "Ti", "Ti", "Hf", "Hf", "Hf", "Pb", "Pb", "Pb", "Pb", "Pb", "Pb", "Pb", "Pb", "Pb", "Pb", "Pb", "Pb", "Pb"], "cell": [[5.567, 0.0, 0.0], [0.0, 5.567, 0.0], [-0.020816, -0.120705, 48.60632]], "positions": [[1.335531, 1.307299, 48.576077], [1.34385, 1.43965, 7.916644], [1.392075, 1.38585, 15.850886], [4.151273, 1.36775, 7.951846], [4.20144, 1.421379, 15.911211], [1.415102, 4.17659, -0.067901], [1.415727, 4.19925, 7.955727], [1.356378, 4.146054, 15.907176], [4.22315, 4.12735, 7.990929], [4.166514, 4.181106, 15.962086], [0.009114, -0.02189, 1.972815], [0.020175, 0.032599, 9.942233], [0.041338, 0.062571, 17.894623], [2.769215, 2.795487, 1.971405], [2.753797, 2.760869, 9.942233], [2.706148, 2.741298, 17.901154], [1.439224, 1.345273, 3.978457], [1.34385, 1.43965, 11.967822], [1.260782, 1.511467, 19.978567], [4.249862, 1.466003, 3.958154], [4.151273, 1.36775, 11.93262], [4.053376, 1.266106, 19.888698], [1.315791, 4.105706, 3.973384], [1.415727, 4.19925, 11.928739], [1.506519, 4.287503, 19.907557], [4.126443, 4.231846, 3.953092], [4.22315, 4.12735, 11.893536], [4.308081, 4.0317, 19.767912], [5.551412, 5.549292, 5.95981], [5.546825, -0.032599, 13.919126], [2.80546, 2.798468, 5.958351], [2.813203, 2.806131, 13.919126], [2.878363, 2.835519, 21.87942], [0.012563, 0.074931, 0.020126], [0.0, 0.0, 7.953786], [0.000655, -0.001817, 15.900208], [2.7835, 2.7835, 7.953786], [2.779814, 2.778674, 15.920929], [0.002733, 0.00997, 3.985098], [0.0, 0.0, 11.930679], [-0.003828, -0.008471, 19.871838], [2.788404, 2.795663, 3.950971], [2.7835, 2.7835, 11.930679], [2.788659, 2.781568, 19.917004], [2.78657, 0.026637, 1.956429], [2.786238, -0.002711, 9.942233], [2.785838, -0.00939, 17.878835], [0.031141, 2.877036, 1.958515], [0.003369, 2.779999, 9.942233], [0.017528, 2.761497, 17.873355], [2.782877, 0.004604, 5.961129], [2.780762, 0.002711, 13.919126], [5.569298, 2.790657, 5.955503], [-0.003369, 2.787001, 13.919126], [-0.031502, 2.820309, 21.96882], [1.202107, 1.654312, 23.796663], [1.188955, 1.624065, 32.152626], [1.178807, 1.584972, 40.376115], [3.877974, 1.177856, 23.952314], [3.890411, 1.152668, 32.230425], [3.875387, 1.10225, 40.446608], [4.117726, 1.333888, -0.038561], [1.67341, 4.371723, 23.909542], [1.660578, 4.321482, 32.079558], [1.647644, 4.275364, 40.331113], [4.347056, 3.895869, 23.991185], [4.362033, 3.850085, 32.157358], [4.353742, 3.810774, 40.397527], [4.223832, 4.09555, -0.032278], [0.087623, 5.550433, 26.027151], [0.057307, 5.436088, 34.256407], [0.031544, 5.418818, 42.49973], [2.678199, 2.733395, 25.927437], [2.706978, 2.802992, 34.166409], [2.69972, 2.706797, 42.405266], [1.593384, 1.076575, 28.084921], [1.575331, 1.048015, 36.27019], [1.580752, 0.991129, 44.521278], [4.453386, 1.558825, 27.975501], [4.440875, 1.519412, 36.19239], [4.423475, 1.453908, 44.481134], [1.111815, 3.952251, 28.080636], [1.103708, 3.917598, 36.343257], [1.078298, 3.853524, 44.542707], [3.985934, 4.418784, 28.000974], [3.969252, 4.388995, 36.265458], [3.970672, 4.347098, 44.508659], [5.46561, -0.101432, 21.850065], [5.487872, 0.006312, 30.050941], [5.487276, 0.000922, 38.279241], [5.529715, -0.155087, 46.566906], [2.849128, 2.686748, 30.137583], [2.837605, 2.634018, 38.369239], [2.742946, 2.594113, 46.600288], [-0.006428, -0.000243, 23.930618], [-0.008006, -0.046425, 32.154992], [-0.010654, -0.07742, 40.383677], [2.777726, 2.7848, 23.922494], [2.775494, 2.737075, 32.154992], [2.774305, 2.70334, 40.396393], [2.811574, 2.86801, 0.060905], [-0.000686, -0.015946, 28.039219], [-0.011208, -0.064995, 36.267824], [-0.002992, -0.074027, 44.49829], [2.779474, 2.760256, 28.036891], [2.772292, 2.718505, 36.267824], [2.781112, 2.71121, 44.527669], [2.759785, -0.001746, 25.999816], [2.756513, -0.08081, 34.215715], [2.780259, 5.499689, 42.457283], [0.023511, 2.789053, 25.947793], [0.007773, 2.75289, 34.2071], [0.029219, 2.741998, 42.45472], [2.780268, 0.013075, 22.042351], [2.800921, -0.009523, 30.097665], [2.788071, -0.04918, 38.319932], [2.800815, 0.031932, 46.578024], [5.545731, 2.741592, 30.094792], [5.53681, 2.68412, 38.328547], [5.619223, 2.817256, 46.610408]]}}, "run_times": ["r²SCAN relaxation of a strained layer in the DFT code, 4 runs (20 atoms): 34 to 154 s each on 16 vCPUs (AMD EPYC, Intel Xeon).", "r²SCAN bands and permittivity of a strained layer in the DFT code, 2 runs (20 atoms): 63 to 195 s each on 16 vCPUs (AMD EPYC, Intel Xeon).", "r²SCAN, HSE06, dielectric-dependent hybrid and spin–orbit levels of a strained layer in the DFT code, 2 runs (20 atoms): 129 to 261 s each on 16 vCPUs (Intel Xeon).", "r²SCAN relaxation of the superlattice (120 atoms): 504 s on 16 vCPUs (Intel Xeon)."]}